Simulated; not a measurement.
{"fragment": "CH3C(C)O", "formula": "C3H3O", "face": "Mo(110)", "about": "Part of a network of reactions for the thermal atomic layer deposition of Mo on itself. The slab was cut from the crystal at rev-vdW-DF2's lattice (a = 3.149 Å), and is 6.7 Å thick, with its lowest 50% of atoms held. In rev-vdW-DF2's tests of this slab with Cl, CO and an adatom, a finer k-mesh than the energies' moved an energy of adsorption by up to 0.03 eV (1.5%), a wider cell (where the site was the same) by 0.02 eV (0.8%), and more held layers by 0.02 eV (0.9%), where the percentages are of those energies' mean size. ", "method": "Plane-wave PAW DFT. rev-vdW-DF2 made the structures and vibrations, from starts that learned potentials proposed, and r²SCAN+rVV10, optB88-vdW and RPBE are single points on those structures. optB88-vdW is close kin to rev-vdW-DF2, so their agreement shows little, and RPBE has no dispersion, so it binds large fragments too weakly. A star marks what is adsorbed. Each fragment is alone in its cell on a clean face, where a film that grows is crowded and rough. Energies are electronic, with no zero-point energy unless they say so. The slab is Mo64, with its lowest 32 atoms held, in a cell of 1.12 nm² by 25 Å, with a dipole correction. Its k-mesh is 2×2 shifted for structures and 3×3 for energies, which are extrapolated from a Gaussian smearing of 0.2 eV. Each energy had a search for lower electronic states. rev-vdW-DF2's also tested for a magnet, and the other methods have spin only where it found one. Free molecules and solids were relaxed in rev-vdW-DF2 too, in cells and meshes of their own, and each method has one cutoff for them and the slab. Atoms count as bonded within 1.22 times the sum of their covalent radii plus 0.1 Å, and hollows of different stacking aren't told apart. Wavenumbers are with the slab held still, so by the reduced mass the stretch of a bond to one of its atoms is too low, by up to about half where that atom is much the lighter.", "search": "The learned potential PET-MAD relaxed 112 starts, which were made by docking it at random sites. It then tried 64 changes to the lowest. Another learned potential relaxed 144 more starts. DFT relaxed 5 of the proposed structures.", "known_errors": ["Against 9 binding energies of H, O and small molecules on Ru, Rh and Ir, derived from measurements, the mean absolute error was 0.33 eV (29% of the mean size) in rev-vdW-DF2, 0.49 (43%) in r²SCAN+rVV10, 0.33 (29%) in optB88-vdW and 0.29 (25%) in RPBE. In rev-vdW-DF2, all of them were too strong. RPBE's error is mostly that of NH₃ and two alkanes, which it binds too weakly or not at all. In rev-vdW-DF2, 7 differences between them of over 0.2 eV (0.61 on average) were 25% off, and 100% had the right sign. So rev-vdW-DF2 missed our pass mark (0.2 eV and 25%, with differences under 50% off and 85% right in sign). Trends between faces are barely tested. No measured case had a halogen, a precursor or a large ligand, or was on Mo or a compound.", "A random 75 early fragments were searched again, about three times as hard and from another seed. In rev-vdW-DF2 that found a state over 0.1 eV lower (3% of a mean formation energy) in 6 of them, by at most 0.8 eV. The larger ones among them had had about 50 to 65 starts on PET-MAD, where later ones have 112."], "first_starts_that_became_something_else_on_PET-MAD": {"cyclo[C(CH3)CO]*": 2}, "formation_energy_eV": {"reaction": "3 CH4(g) + H2O(g) → CH3C(C)O* + 5.5 H2(g)", "rev-vdW-DF2": 1.64, "r²SCAN+rVV10": 1.91, "optB88-vdW": 1.61, "RPBE": 2.96, "range": "1.35 eV, 67% of their mean size (0.30 eV without RPBE)", "signs": "agree"}, "in_rev-vdW-DF2": {"bonded": "C to 3 Mo; C to 2 Mo; O to 2 Mo", "bonds_to_the_slab_Å": {"C1–Mo(s)": [2.01, 2.15, 2.24], "C2–Mo(s)": [2.45, 2.69], "O7–Mo(s)": [2.08, 2.26]}, "own_bonds_Å": {"C1–C2": 1.41, "C2–C3": 1.5, "C3–H4": 1.1, "C3–H5": 1.1, "C3–H6": 1.1, "C2–O7": 1.41}, "bader_charge_e": -1.47, "bader_charges_e": {"C1": -0.84, "C2": 0.32, "C3": 0.04, "H4": 0.02, "H5": 0.03, "H6": 0.03, "O7": -1.06}, "work_function_eV": {"clean": 4.84, "with_it": 4.58}, "d_band_centre_of_the_bonded_atoms_when_clean_eV": -0.21, "largest_move_of_a_slab_atom_Å": 0.15, "wavenumbers_cm-1": "109 120 192 236 269 292 376 515 533 543 810 966 993 1079 1340 1354 1414 1424 2924 2995 3039", "poses_and_their_eV_above_it_on_the_structures_mesh": [["C to 3 Mo; C to 2 Mo; O to 2 Mo", 0.0], ["C to 3 Mo; C to 1 Mo; O to 2 Mo", 0.1], ["C to 3 Mo; C to 2 Mo; O to 2 Mo", 0.14], ["C to 3 Mo; O to 1 Mo", 0.26]], "structure_Å": "C1 0.00 0.00 1.35; C2 -0.92 0.83 2.03; C3 -0.74 1.54 3.34; H4 -1.42 2.40 3.41; H5 0.29 1.89 3.44; H6 -0.97 0.84 4.16; O7 -2.24 0.46 1.73; Mo(s) -1.58 -0.93 0.07; Mo(s) 1.25 -0.94 0.09; Mo(s) 0.21 1.69 0.03; Mo(s) -2.57 1.73 0.11"}, "run_times": ["a search for a fragment's poses with the learned potential PET-MAD (71 atoms): 260 s on 16 vCPUs (AMD EPYC).", "relaxations with a learned potential, and not DFT (71 atoms): 19 s on one shared H100.", "rev-vdW-DF2 relaxation of a slab, 6 runs (64 to 71 atoms): 29 to 152 s each on 16 vCPUs (AMD EPYC).", "rev-vdW-DF2 single point on a slab, with a search for lower electronic states, 4 runs (64 to 71 atoms): 20 to 402 s each on 16 vCPUs (AMD EPYC).", "r²SCAN+rVV10 single point on a slab, with a search for lower electronic states, 2 runs (64 to 71 atoms): 166 to 170 s each on 16 vCPUs (AMD EPYC).", "optB88-vdW single point on a slab, with a search for lower electronic states, 2 runs (64 to 71 atoms): 41 to 77 s each on 16 vCPUs (AMD EPYC).", "RPBE single point on a slab, with a search for lower electronic states, 2 runs (64 to 71 atoms): 45 to 46 s each on 16 vCPUs (AMD EPYC).", "rev-vdW-DF2 force constants of an adsorbate by finite differences in the DFT code, 2 runs (71 atoms): 333 to 454 s each on 16 vCPUs (AMD EPYC)."]}